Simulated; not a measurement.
{"formula": "LiFePO4", "space_group": "Pnma", "property": "relaxed structure and ground state", "method": {"name": "LDA", "program": "dft", "in_general": "The crystal is relaxed with density functional theory in a plane-wave PAW code, using LDA, the local density approximation, with spin. DFT starts from a learned potential's guess (PET-MAD or PET-OMat) where that lies near the starting structure, and from the starting structure too where the guess goes far. A few collinear magnetic orders are tried wherever a moment survives, and the relaxation keeps the starting symmetry unless such an order lowers it. All this is at 0 K, for perfectly ordered crystals, without zero-point energy, spin–orbit coupling, a Hubbard U or long-range dispersion forces.", "caveats": ["The ground state's runs didn't search the filling of the open d or f shell, so a state of lower energy, perhaps with a gap, may have been missed.", "Its PAW files were made for PBE, and in tests two programs' LDA formation energies typically differed by 0.01 eV per atom, and by 0.02 in oxides."]}, "structure": {"cell": {"a": 10.044, "b": 5.868, "c": 4.615}, "sites": [["Li", "4a", 0, 0, 0], ["Fe", "4c", 0.2213, 0.25, 0.4797], ["P", "4c", 0.4058, 0.25, 0.9222], ["O", "4c", 0.0469, 0.25, 0.7081], ["O", "4c", 0.4055, 0.25, 0.2519], ["O", "8d", 0.1674, 0.5419, 0.2861]], "relaxed_in": "LDA", "starting_structure": "a measured one from the Crystallography Open Database", "before_relaxation": {"space_group": "Pnma", "cell": {"a": 10.336, "b": 6.006, "c": 4.693}, "sites": [["Li", "4a", 0, 0, 0], ["Fe", "4c", 0.2178, 0.25, 0.4749], ["P", "4c", 0.4051, 0.25, 0.9184], ["O", "4c", 0.0426, 0.25, 0.7055], ["O", "4c", 0.4029, 0.25, 0.2431], ["O", "8d", 0.1657, 0.5468, 0.285]]}}, "values": {"volume_Å3_per_atom": 9.71, "density_g_per_cm3": 3.85, "formation_energy_eV_per_atom": -2.149, "band_gap_eV": 0.0, "magnetic_order": "antiferromagnetic", "net_spin_moment_μB_per_formula_unit": 0.0, "largest_atomic_spin_moment_μB": 3.22}, "measured": ["Measured at 293 K: a = 10.336 Å, b = 6.006 Å and c = 4.693 Å (Janssen et al., Chemistry of Materials, 2013; COD 4001845). The relaxed volume is 6.6% smaller. In the measured cell, the relaxed fractional coordinates put every atom within 0.05 Å of its measured place."], "notes_on_the_results": {"notes": ["Relaxed LiFePO₄: space group Pnma, 28 atoms in the primitive cell, 9.71 Å³ per atom, 3.85 g/cm³", "Neighbours: Li has 6 O (2 at 2.05, 2 at 2.09 and 2 at 2.15 Å) [LiO₆ octahedron, angles 72 to 108°]. Fe has 6 O at 2.01 to 2.18 Å [FeO₆ octahedron, angles 68 to 117°]. P has 4 O (1 at 1.52, 1 at 1.54 and 2 at 1.56 Å). O1 has 1 P at 1.54 Å, 1 Fe at 2.04 Å and 2 Li at 2.05 Å. O2 has 1 P at 1.52 Å, 2 Li at 2.09 Å and 1 Fe at 2.13 Å. O3 has 1 P at 1.56 Å, 2 Fe at 2.01 and 2.18 Å and 1 Li at 2.15 Å. The shortest Li–Li distance is 2.93 Å, Li–Fe 3.16 Å and Fe–Fe 3.78 Å.", "Formation energy: −2.149 eV per atom, from bcc Li (space group Im-3m), hcp Fe (space group P6_3/mmc; LDA puts this form 160 meV per atom lower than bcc Fe), black P (space group Cmce; measured enthalpies usually start from red P or else from white P, which lies higher) and O₂ molecules.", "Magnetism: antiferromagnetic, with no net moment. Spins are opposed in half of the Fe–Fe pairs at 3.78 Å and in all at 4.62 Å. The spins form (011) layers 1.7 to 2.0 Å apart, two up and two down. The moments within atomic spheres, whose radii are about 0.4 of each atom's shortest bond and so grow with it, are Fe ±3.22; O1 ±0.04; O3 ±0.08 and 0.00 μB.", "This is the lowest state found from 15 collinear starts. On the structure relaxed from parallel spins, rougher runs with fewer k-points give the states these energies in meV per Fe, by the share of Fe–Fe pairs that are opposed: this order (half at 3.78 Å, all at 4.62 Å, half at 5.34 Å and none at 5.45 Å), −6.1; none at 3.78 Å, none at 4.62 Å, all at 5.34 Å and all at 5.45 Å, −3.7; half at 3.78 Å, all at 4.62 Å, half at 5.34 Å and half at 5.45 Å, −3.6; half at 3.78 Å, all at 4.62 Å, half at 5.34 Å and all at 5.45 Å, −2.3; parallel, 0; all at 3.78 Å, none at 4.62 Å, all at 5.34 Å and none at 5.45 Å, +22. With each relaxed and with the full k-points, this state lies 7.8 meV per Fe below parallel spins. The list leaves out further states, from +1.4 up.", "Band gap (LDA): none, or under 0.05 eV. Its Fermi level lies about 0.2 eV above a gap of about 1.1 eV, with 8 electrons between them for every 56 atoms. The density of states at the Fermi level, averaged over about 0.1 eV, is 0.80 per eV per atom."]}, "run_times": {"this_calculation": ["The learned potential PET-OMat, first guess at the structure, which DFT may not use (28 atoms): 9 s on 4 vCPUs (Intel Xeon).", "LDA single point, 7 runs (28 atoms): from 11 s (105 k-points, light settings) to 40 s (96 k-points, spin-polarised, light settings) on 4 vCPUs, summing to 3.0 min.", "LDA single point, 19 runs (spin-polarised): from 8 s (28 atoms, 105 k-points, light settings) to 2.1 min (56 atoms, 192 k-points) on 16 vCPUs, summing to 11 min.", "LDA relaxation, 4 runs: from 1.9 min (28 atoms, 144 k-points, spin-polarised, 8 steps) to 16 min (56 atoms, 75 k-points, spin-polarised, 6 steps) on 16 vCPUs, summing to 28 min.", "LDA single point with band energies (56 atoms, 192 k-points, bands at 163 k-points, spin-polarised): 2.8 min on 16 vCPUs (AMD EPYC).", "Together these used 11 vCPU-hours."]}}